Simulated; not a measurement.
{"material": "amorphous Y₀.₇Sc₀.₃O₁.₀₉N₀.₂₇ on Ge", "family": "amorphous insulators on silicon, germanium and other cubic channels", "design": {"channel": "Ge", "host": "Y", "guest": "Sc", "share": 0.3, "nitrogen": 0.2}, "what": "one cell of amorphous Y₀.₇Sc₀.₃O₁.₀₉N₀.₂₇", "formula": "Sc13Y31N12O48", "method": "Quenched from the melt with the learned potential PET-MAD, which also gave the vibrations, and relaxed with its cell in r²SCAN (our DFT code). The gap with vibrations is from one snapshot, so its difference from the gap at rest is noisy. A gap is at Γ. It passes over one filled level for every 20 anions, and up to as many empty ones that are spread over fewer than ten atoms. The optical permittivity is from r²SCAN in VASP.", "check_against_measurements": {"summary": "This method failed its check, against internal photoemission from one group on 12 channels and photoemission from seven groups on silicon. Between channels, a change in the insulator's conduction edge over the channel's valence edge was 0.68 eV off (root mean square), where 0.5 was allowed and predicting no change gives 0.70. A change of insulator was 0.69 eV off for electrons, against 0.64, and 0.87 for holes, against 0.92. Without silica, both were about twice as far off as predicting no change. Against internal photoemission, the conduction edges of insulators other than silica lay 0.5 eV too low on silicon, on average, and 0.5 eV too high on germanium. Barriers for holes were 0.7 eV too high on average, and Al₂O₃'s and HfO₂'s on silicon 0.9 to 2.3 eV too high. Nine of the alloy channels weren't compared, SiGe among them. The channel's gap, which the barrier for electrons subtracts, is unchecked, as are the density, the permittivity and the bonds.", "properties": {}}, "caveats": ["By our own rule, a cell is partly crystallised if its cations' strongest Bragg peak is over half a perfect crystal's. Glassy ones have 0.15 to 0.4 of it, and some lie between.", "The hybrid's gaps of these glasses can miss those of real films by about 2 eV either way. Silica's is 9.9 eV against a measured 8.9 (Afanas'ev and Stesmans, 2000)."], "quench_ps": 13.8, "partly_crystallised": false, "density_g_cm3": 4.672, "optical_permittivity_zz": 4.454, "gap_ev": {"r2scan": 3.13, "hse06": 3.949, "dielectric_dependent_pbe0": 4.48, "dielectric_dependent_pbe0_with_vibrations": 4.474}, "cations": {"Sc": {"anions_around": 5.462, "median_bond_angstrom": 2.104}, "Y": {"anions_around": 6.0, "median_bond_angstrom": 2.305}}, "largest_force_left_ev_angstrom": 0.034, "structure_from_learned_potential": {"lattice_angstrom": [[11.518, 0.0, 0.0], [0.0, 11.518, 0.0], [0.0, 0.0, 11.518]], "sites_fractional": [["O", 0.6805, 0.4167, 0.2654], ["O", 0.6114, 0.2388, 0.1282], ["Y", 0.1299, 0.3818, 0.8922], ["O", 0.93, 0.4326, 0.8472], ["Sc", 0.8736, 0.076, 0.6743], ["Y", 0.2816, 0.445, 0.1294], ["O", 0.7659, 0.937, 0.598], ["O", 0.0649, 0.7052, 0.1869], ["Y", 0.4617, 0.6673, 0.1189], ["O", 0.5992, 0.1354, 0.3367], ["O", 0.5993, 0.8914, 0.384], ["Y", 0.6524, 0.2563, 0.6878], ["Y", 0.6966, 0.7485, 0.984], ["Y", 0.8758, 0.2483, 0.8828], ["O", 0.1145, 0.2032, 0.2309], ["Y", 0.2171, 0.9712, 0.4879], ["Sc", 0.181, 0.6462, 0.8561], ["N", 0.6695, 0.3322, 0.9036], ["Y", 0.4452, 0.9949, 0.2717], ["O", 0.8833, 0.7059, 0.3448], ["Y", 0.9557, 0.6384, 0.0296], ["Y", 0.2828, 0.5083, 0.4003], ["Sc", 0.7347, 0.1272, 0.2089], ["Sc", 0.0875, 0.6916, 0.5806], ["O", 0.5716, 0.5597, 0.7751], ["Y", 0.3836, 0.9264, 0.9826], ["O", 0.1321, 0.544, 0.9964], ["O", 0.4829, 0.4682, 0.0743], ["Y", 0.7883, 0.7705, 0.4946], ["O", 0.3508, 0.0649, 0.1283], ["O", 0.7259, 0.5567, 0.0383], ["Y", 0.9023, 0.9667, 0.9923], ["O", 0.5055, 0.7603, 0.9492], ["Sc", 0.2954, 0.4494, 0.6702], ["O", 0.2503, 0.3351, 0.5122], ["O", 0.1216, 0.5551, 0.6859], ["Y", 0.4382, 0.6978, 0.7814], ["Sc", 0.7001, 0.8763, 0.2288], ["O", 0.3727, 0.833, 0.1544], ["O", 0.7415, 0.8845, 0.8602], ["O", 0.0927, 0.9057, 0.3532], ["Sc", 0.6875, 0.0404, 0.463], ["Sc", 0.1285, 0.2112, 0.6213], ["N", 0.449, 0.316, 0.709], ["Y", 0.947, 0.4291, 0.6475], ["O", 0.7439, 0.1228, 0.7875], ["N", 0.4886, 0.046, 0.8638], ["Sc", 0.6508, 0.4049, 0.0723], ["N", 0.9628, 0.9766, 0.7963], ["O", 0.0257, 0.2651, 0.0066], ["N", 0.7538, 0.4212, 0.6426], ["N", 0.3229, 0.5395, 0.8209], ["Y", 0.4605, 0.418, 0.8806], ["Y", 0.7812, 0.3377, 0.4318], ["O", 0.2826, 0.7917, 0.8586], ["O", 0.6225, 0.7211, 0.1864], ["N", 0.9688, 0.2352, 0.695], ["Y", 0.5277, 0.3051, 0.2853], ["Y", 0.1887, 0.1364, 0.0671], ["Y", 0.6083, 0.9575, 0.7323], ["O", 0.7791, 0.1759, 0.5326], ["O", 0.8092, 0.1256, 0.0358], ["O", 0.1043, 0.1361, 0.4609], ["Y", 0.43, 0.2142, 0.5402], ["Sc", 0.2202, 0.2432, 0.3597], ["N", 0.2874, 0.2988, 0.9786], ["O", 0.1437, 0.6412, 0.423], ["O", 0.0286, 0.9903, 0.1331], ["O", 0.9194, 0.7179, 0.6214], ["O", 0.9128, 0.5149, 0.1837], ["Y", 0.6243, 0.1325, 0.9686], ["O", 0.2323, 0.0341, 0.9141], ["Sc", 0.0128, 0.5683, 0.3227], ["Sc", 0.8895, 0.8054, 0.7767], ["O", 0.0416, 0.7578, 0.8708], ["Y", 0.3374, 0.1696, 0.8164], ["N", 0.8169, 0.9836, 0.3133], ["Y", 0.4901, 0.7565, 0.4685], ["O", 0.9348, 0.452, 0.4452], ["O", 0.392, 0.5702, 0.5525], ["O", 0.3462, 0.866, 0.3947], ["Y", 0.7467, 0.5036, 0.8311], ["O", 0.5623, 0.0916, 0.5943], ["O", 0.5666, 0.3373, 0.4764], ["Y", 0.9867, 0.3385, 0.18], ["O", 0.2046, 0.3138, 0.7375], ["O", 0.1682, 0.8351, 0.6164], ["O", 0.1297, 0.437, 0.271], ["N", 0.3323, 0.6026, 0.2444], ["Y", 0.1489, 0.923, 0.7868], ["O", 0.6175, 0.9921, 0.1341], ["N", 0.8424, 0.8081, 0.102], ["Sc", 0.961, 0.8351, 0.2357], ["O", 0.8646, 0.2328, 0.2797], ["O", 0.2425, 0.0795, 0.6606], ["Y", 0.5836, 0.5074, 0.5792], ["O", 0.8296, 0.67, 0.8713], ["O", 0.5139, 0.8102, 0.6468], ["N", 0.6519, 0.6396, 0.4535], ["Y", 0.9939, 0.0751, 0.3138], ["O", 0.3459, 0.3486, 0.2868], ["Y", 0.7401, 0.5954, 0.2629], ["Y", 0.2301, 0.7684, 0.2669], ["O", 0.3394, 0.1163, 0.3966]]}, "structure_after_r2scan": {"lattice_angstrom": [[11.526, 0.015, 0.156], [0.015, 11.534, 0.034], [0.156, 0.034, 11.437]], "sites_fractional": [["O", 0.6788, 0.4152, 0.2634], ["O", 0.6107, 0.2371, 0.1295], ["Y", 0.1277, 0.3839, 0.8936], ["O", 0.9281, 0.4337, 0.8445], ["Sc", 0.8752, 0.0792, 0.6705], ["Y", 0.2823, 0.4444, 0.1294], ["O", 0.7709, 0.9355, 0.5995], ["O", 0.065, 0.709, 0.1863], ["Y", 0.4639, 0.666, 0.1175], ["O", 0.5991, 0.1322, 0.3398], ["O", 0.6066, 0.8855, 0.3916], ["Y", 0.6524, 0.2546, 0.6889], ["Y", 0.6971, 0.7523, 0.9852], ["Y", 0.8762, 0.2502, 0.8811], ["O", 0.1144, 0.2079, 0.2351], ["Y", 0.2171, 0.9702, 0.4875], ["Sc", 0.1806, 0.6459, 0.8525], ["N", 0.6668, 0.3328, 0.9018], ["Y", 0.4476, 0.9922, 0.2684], ["O", 0.8765, 0.7114, 0.3429], ["Y", 0.9551, 0.6422, 0.0282], ["Y", 0.2775, 0.5075, 0.3998], ["Sc", 0.7363, 0.127, 0.2087], ["Sc", 0.0876, 0.6923, 0.5821], ["O", 0.571, 0.5575, 0.7748], ["Y", 0.3819, 0.9256, 0.9819], ["O", 0.1279, 0.5471, 0.9936], ["O", 0.4807, 0.4673, 0.0723], ["Y", 0.7809, 0.7649, 0.4983], ["O", 0.3475, 0.0621, 0.1304], ["O", 0.7214, 0.5575, 0.0388], ["Y", 0.9051, 0.9683, 0.9903], ["O", 0.5075, 0.7631, 0.9458], ["Sc", 0.2959, 0.4474, 0.6702], ["O", 0.2432, 0.3336, 0.5136], ["O", 0.1243, 0.5554, 0.6868], ["Y", 0.4403, 0.6967, 0.7823], ["Sc", 0.7035, 0.8744, 0.2315], ["O", 0.375, 0.8321, 0.1533], ["O", 0.7449, 0.8892, 0.8625], ["O", 0.0918, 0.9076, 0.354], ["Sc", 0.6914, 0.0369, 0.4628], ["Sc", 0.1314, 0.2115, 0.6234], ["N", 0.4483, 0.3177, 0.7067], ["Y", 0.9469, 0.4298, 0.6429], ["O", 0.7461, 0.1229, 0.7879], ["N", 0.4894, 0.0481, 0.8647], ["Sc", 0.6478, 0.4042, 0.072], ["N", 0.9666, 0.9799, 0.7911], ["O", 0.0223, 0.2678, 0.0084], ["N", 0.7535, 0.4191, 0.6402], ["N", 0.3223, 0.5378, 0.8216], ["Y", 0.4606, 0.4156, 0.8797], ["Y", 0.7783, 0.3385, 0.4323], ["O", 0.2833, 0.7907, 0.8596], ["O", 0.6208, 0.7229, 0.1882], ["N", 0.9683, 0.2381, 0.6927], ["Y", 0.5269, 0.3022, 0.2885], ["Y", 0.1869, 0.1368, 0.0701], ["Y", 0.6108, 0.9556, 0.734], ["O", 0.7819, 0.1737, 0.5304], ["O", 0.8093, 0.1251, 0.0345], ["O", 0.1039, 0.1325, 0.4648], ["Y", 0.4323, 0.2041, 0.5433], ["Sc", 0.2227, 0.2392, 0.3631], ["N", 0.2854, 0.2993, 0.9806], ["O", 0.14, 0.6434, 0.4221], ["O", 0.0271, 0.9949, 0.1337], ["O", 0.9187, 0.7171, 0.6198], ["O", 0.9115, 0.5198, 0.182], ["Y", 0.6257, 0.1293, 0.9699], ["O", 0.2313, 0.0339, 0.9153], ["Sc", 0.0103, 0.5746, 0.3197], ["Sc", 0.891, 0.8097, 0.7735], ["O", 0.041, 0.7618, 0.8681], ["Y", 0.3371, 0.1706, 0.8191], ["N", 0.8168, 0.9864, 0.3112], ["Y", 0.4892, 0.7512, 0.4682], ["O", 0.9316, 0.4547, 0.4392], ["O", 0.3893, 0.5669, 0.5506], ["O", 0.348, 0.8644, 0.3937], ["Y", 0.7464, 0.5061, 0.8305], ["O", 0.5661, 0.0893, 0.5976], ["O", 0.5684, 0.3325, 0.478], ["Y", 0.9865, 0.3432, 0.1833], ["O", 0.2055, 0.3105, 0.7415], ["O", 0.1713, 0.8336, 0.6172], ["O", 0.1285, 0.4448, 0.2673], ["N", 0.3328, 0.6033, 0.245], ["Y", 0.1521, 0.9221, 0.7877], ["O", 0.619, 0.9897, 0.1372], ["N", 0.8439, 0.8101, 0.1017], ["Sc", 0.9622, 0.8404, 0.235], ["O", 0.8628, 0.2335, 0.279], ["O", 0.2505, 0.0812, 0.6581], ["Y", 0.5795, 0.5013, 0.5804], ["O", 0.8288, 0.6731, 0.8696], ["O", 0.522, 0.8064, 0.6461], ["N", 0.6489, 0.6319, 0.4521], ["Y", 0.9924, 0.0784, 0.3177], ["O", 0.3445, 0.3488, 0.288], ["Y", 0.7378, 0.5943, 0.2617], ["Y", 0.2304, 0.7686, 0.2676], ["O", 0.3424, 0.1149, 0.396]]}, "run_times": ["r²SCAN and HSE06 on the channel's crystal in our DFT code (8 atoms): 44 s on 16 vCPUs (Intel Xeon).", "melt, quench and vibrations of the glass with PET-MAD, 6 runs (104 atoms): 2,181 to 2,234 s each on 4 vCPUs (AMD EPYC).", "r²SCAN relaxation of the glass in our DFT code, 6 runs (104 atoms): 133 to 477 s each on 16 vCPUs (AMD EPYC, Intel Xeon).", "levels of the glass in our DFT code, once with HSE06 and twice with dielectric-dependent PBE0, 6 runs (104 atoms): 210 to 479 s each on 16 vCPUs (AMD EPYC, Intel Xeon).", "melt and quench of the insulator on the channel with PET-MAD, 10 runs (228 atoms): 838 to 1,680 s each on 16 vCPUs (AMD EPYC).", "r²SCAN relaxation of the stack in our DFT code, 10 runs (228 atoms): 310 to 1,048 s each on 16 vCPUs (AMD EPYC, Intel Xeon)."]}